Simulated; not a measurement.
{"formula": "Sc4C3", "space_group": "I-43d", "property": "surface energy and band edges", "of": {"face": "(1 1 0)", "termination": "half a plane of C, with C at 0.64 Å and Sc at 0.77 Å beneath it as cut"}, "method": {"name": "r²SCAN on a slab, with HSE06 for the band edges that are marked so", "program": "dft", "known_error": "In our tests on ten faces, ionisation energies were on average 0.4 eV off in HSE06 and 0.8 in r²SCAN, and up to 1.1 and 1.7 too low (MgO), and seven faces' affinities 0.3 and 0.4 eV off on average, and up to 0.9 and 1.2; the surface energy is untested."}, "notes": ["The band edges given are the crystal's own.", "The surface stress is rough: in our test on one face of a metal, it went from 0.8 to 1.9 N/m with the mesh and the thickness.", "The cut leaves half of one plane on each side, and a face that ends in a whole plane can have very different values.", "The cut breaks 32.7 Sc–C (2.25 to 2.78 Å) bonds per nm², for the two new faces together.", "The slab is bare and stoichiometric. A learned potential (PET-OMat) chose its cut and starting positions, from which r²SCAN relaxed it, with its middle held. A reconstruction may have been missed.", "The remaining notes are on the crystal's structure and ground state.", "In an intermetallic compound, boride, carbide or silicide of a transition metal, the gap in r²SCAN can be too wide as well as too narrow."], "caution": "Some of these results are doubtful; see the notes after them.", "values": {"surface_energy_J_per_m2": 2.16, "ionisation_energy_eV": 3.53, "electron_affinity_eV": 2.95, "ionisation_energy_hse06_eV": 3.67, "electron_affinity_hse06_eV": 2.66, "work_function_eV": 3.71, "gap_at_face_eV": 0.0, "tensile_surface_stress_averaged_over_directions_N_per_m": -0.4, "outer_atoms_move_out_from_slab_middle_A": {"C": -0.44}}, "structure": {"cell": {"a": 7.203}, "sites": [["Sc", "16c", 0.0491, 0.0491, 0.0491], ["C", "12a", 0.375, 0, 0.25]], "relaxed_in": "r²SCAN", "starting_structure": "a calculated one from the Materials Project", "slab": {"atoms": 84, "thickness_A": 15.3, "surface_cell": {"a": 7.2, "b": 10.19, "gamma": 90.0}}}, "ground_state": {"method": "r²SCAN", "program": "dft", "energy_above_hull_meV_per_atom": 0, "magnetic_order": "none"}, "notes_on_the_results": {"notes": ["The face has states of its own at the Fermi level. Moments or a larger reconstruction could open a gap and lower the energy.", "In the slab's middle the Fermi level lies 0.2 eV under the crystal's gap. In a thick crystal, charge would pass between the face and the inside and bend the bands, so the ionisation energy and the affinity may be too low by about as much.", "HSE06 was run on a mesh that is coarse for a slab with no gap, so its band edges are less sure."]}, "run_times": {"this_property": ["The learned potential PET-OMat, first guess at the structure, which DFT may not use (14 atoms): 6 s on 4 vCPUs (AMD EPYC).", "The learned potential PET-OMat, screening and relaxations of candidate slabs, 4 runs (at most 128 atoms): from 45 s (1 face) to 6.7 min (9 faces) on 16 vCPUs, summing to 12 min.", "r²SCAN relaxation in a fixed cell, 6 runs (cell with vacuum): from 4.0 min (42 atoms, 25 k-points, 4 steps) to 16 min (70 atoms, 25 k-points, 7 steps) on 16 vCPUs, summing to 59 min.", "r²SCAN single point, 14 runs: from 43 s (42 atoms, 9 k-points, cell with vacuum) to 47 min (112 atoms, 40 k-points, cell with vacuum) on 16 vCPUs, summing to 1.7 h.", "r²SCAN single point, 6 runs (14 atoms): from 11 s (175 k-points) to 96 s (1,160 k-points) on 4 vCPUs (AMD EPYC), summing to 4.0 min.", "r²SCAN single point with band energies (70 atoms, 64 k-points, bands at 16 k-points, cell with vacuum): 15 min on 16 vCPUs (AMD EPYC).", "r²SCAN single point with band energies (14 atoms, 5×5×5 k-mesh, bands at 1 k-point): 4 s on 4 vCPUs (AMD EPYC).", "HSE06 single point with band energies (14 atoms, 5×5×5 k-mesh, bands at 2 k-points): 57 s on 16 vCPUs (AMD EPYC).", "HSE06 single point, 2 runs (cell with vacuum): 21 min (42 atoms, 9 k-points) and 26 min (56 atoms, 6 k-points) on 16 vCPUs (Intel Xeon).", "Together these used 63 vCPU-hours.", "These runs were for 5 cuts of its faces together."]}}